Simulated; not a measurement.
{"formula": "Ba2V2O5", "space_group": "P4/mmm", "property": "magnetic moments under pressure", "method": {"name": "r²SCAN+U (U = 1 eV on V), from cells of slightly less and more volume with the shape and atoms relaxed, at 0 K", "program": "dft", "known_error": "In our tests of r²SCAN on three strongly magnetic metals, the net moment's fall with pressure was within 12% of the measured one in two of them, but three times too small in YFe₂, and in 29 crystals whose d ln m/d ln V was 1 or more, another meta-GGA found no magnetic order in half, and typically differed by a factor of two in the rest."}, "notes": ["The remaining notes are on the crystal's structure and ground state.", "r²SCAN+U can choose the wrong magnetic order, or give one to a crystal that really has none."], "caution": "Some of these results are doubtful; see the notes after them.", "values": {"hydrostatic_bulk_modulus_GPa": 119}, "structure": {"cell": {"a": 3.963, "c": 8.208}, "sites": [["Ba", "1a", 0, 0, 0], ["Ba", "1b", 0, 0, 0.5], ["V", "2h", 0.5, 0.5, 0.2369], ["O", "1c", 0.5, 0.5, 0], ["O", "4i", 0, 0.5, 0.2685]], "relaxed_in": "r²SCAN+U (U = 1 eV on V)", "starting_structure": "a calculated one from the Materials Project"}, "ground_state": {"method": "r²SCAN+U", "program": "dft", "energy_above_hull_meV_per_atom": 105, "magnetic_order": "antiferromagnetic"}, "notes_on_the_results": {"notes": ["With 2% less and more volume (steps of 0.02 in ln V), and the shape and atoms relaxed, in the same magnetic order, the pressure changes by +2.46 and −2.31 GPa, which is a bulk modulus of 119 GPa. Each 1% of volume changes a by 0.27% and c by 0.45%.", "The integral of the spin density's size, which is 0.44 μB per atom, changes by −0.82% when squeezed and by +0.97% when stretched, so d ln m/d ln V is 0.45.", "Its elastic constants didn't settle whether the structure is mechanically stable, and these results are for it with its symmetry kept.", "The remaining notes are on the crystal's structure and ground state.", "Another structure of this formula, one from the Materials Project in space group Cmme, lies 10 meV per atom below the crystal.", "The lowest calculated mixture of competing phases rests on the fitted energy of V, with which that metal's compounds are usually off by 0.1 eV for each of its atoms, and seldom by over 0.3. Alloys and other metal-rich compounds of V are left out in r²SCAN+U, and one of them might lower the mixture.", "The crystal comes out as a metal with its U, which suits insulators: a U favours moments, and an order of charges or orbitals that would open a gap can be missed."]}, "run_times": {"this_property": ["r²SCAN+U relaxation in a fixed cell, 5 runs (9 atoms, 648 k-points, spin-polarised): from 17 s (1 step) to 35 s (3 steps) on 16 vCPUs (AMD EPYC), summing to 2.1 min."]}}